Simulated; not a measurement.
{"formula": "Na6U2Mo4O21", "space_group": "P-1", "property": "electric field gradients and quadrupole couplings", "method": {"name": "r²SCAN", "program": "dft", "known_error": "In our tests on 74 crystals, 83 quadrupole couplings of various elements lay typically 10% from the measured ones, and within 25% four times in five, though small ones can be far off."}, "notes": ["The gradients are for atoms at rest. Vzz is the tensor's principal value of largest size. A coupling is the size of eQVzz/h, for the isotope's tabulated quadrupole moment Q (Stone, IAEA, INDC(NDS)-0833, 2021). A site's number counts its element's sites in the structure's order. The gradients are calculated with harder PAW data than usual, which can change the gradients at elements other than U by about a tenth.", "Spin–orbit coupling is left out, which can move the gradients at and beside U. In our tests it moved some heavy elements' by next to nothing, and Bi's in Bi₂Se₃ by over half.", "The remaining notes are on the crystal's structure and ground state.", "Where empty 5f levels set the gap, that in r²SCAN can be far narrower than a hybrid functional's, and we haven't tested it against measurement.", "With spin–orbit coupling a gap in r²SCAN is usually too narrow, so it needn't be nearer the real one than the gap without."], "caution": "Some of these results are doubtful; see the notes after them.", "values": {"sites": {"Na1": {"Vzz_1e21_V_per_m2": -0.99, "asymmetry": 0.72, "isotope": "23Na", "quadrupole_coupling_size_MHz": 2.5, "highest_NQR_line_MHz": 1.36}, "Na2": {"Vzz_1e21_V_per_m2": -1.13, "asymmetry": 0.97, "isotope": "23Na", "quadrupole_coupling_size_MHz": 2.84, "highest_NQR_line_MHz": 1.63}, "Na3": {"Vzz_1e21_V_per_m2": 0.59, "asymmetry": 0.16, "isotope": "23Na", "quadrupole_coupling_size_MHz": 1.47, "highest_NQR_line_MHz": 0.74}, "U": {"Vzz_1e21_V_per_m2": 81.0, "asymmetry": 0.75, "Vzz_axis": "towards a neighbouring O"}, "Mo1": {"Vzz_1e21_V_per_m2": 7.67, "asymmetry": 0.33, "isotope": "95Mo", "quadrupole_coupling_size_MHz": 4.08, "highest_NQR_line_MHz": 1.2}, "Mo2": {"Vzz_1e21_V_per_m2": -9.8, "asymmetry": 0.35, "isotope": "95Mo", "quadrupole_coupling_size_MHz": 5.21, "highest_NQR_line_MHz": 1.53}, "O1": {"Vzz_1e21_V_per_m2": -2.12, "asymmetry": 0.28, "isotope": "17O", "quadrupole_coupling_size_MHz": 1.31, "highest_NQR_line_MHz": 0.387}, "O2": {"Vzz_1e21_V_per_m2": 2.34, "asymmetry": 0.73, "isotope": "17O", "quadrupole_coupling_size_MHz": 1.45, "highest_NQR_line_MHz": 0.401}, "O3": {"Vzz_1e21_V_per_m2": 1.45, "asymmetry": 0.73, "isotope": "17O", "quadrupole_coupling_size_MHz": 0.899, "highest_NQR_line_MHz": 0.249}, "O4": {"Vzz_1e21_V_per_m2": 1.93, "asymmetry": 0.45, "isotope": "17O", "quadrupole_coupling_size_MHz": 1.2, "highest_NQR_line_MHz": 0.346}, "O5": {"Vzz_1e21_V_per_m2": 2.07, "asymmetry": 0.69, "isotope": "17O", "quadrupole_coupling_size_MHz": 1.28, "highest_NQR_line_MHz": 0.357}, "O6": {"Vzz_1e21_V_per_m2": 3.03, "asymmetry": 0.54, "isotope": "17O", "quadrupole_coupling_size_MHz": 1.88, "highest_NQR_line_MHz": 0.536}, "O7": {"Vzz_1e21_V_per_m2": -1.11, "asymmetry": 0.51, "isotope": "17O", "quadrupole_coupling_size_MHz": 0.685, "highest_NQR_line_MHz": 0.196}, "O8": {"Vzz_1e21_V_per_m2": 3.53, "asymmetry": 0.53, "isotope": "17O", "quadrupole_coupling_size_MHz": 2.18, "highest_NQR_line_MHz": 0.624}, "O9": {"Vzz_1e21_V_per_m2": -1.62, "asymmetry": 0.64, "isotope": "17O", "quadrupole_coupling_size_MHz": 1.01, "highest_NQR_line_MHz": 0.283}, "O10": {"Vzz_1e21_V_per_m2": 1.54, "asymmetry": 0.52, "isotope": "17O", "quadrupole_coupling_size_MHz": 0.955, "highest_NQR_line_MHz": 0.273}, "O11": {"Vzz_1e21_V_per_m2": 3.14, "asymmetry": 0.6, "isotope": "17O", "quadrupole_coupling_size_MHz": 1.94, "highest_NQR_line_MHz": 0.548}}}, "structure": {"cell": {"a": 7.621, "b": 8.133, "c": 8.692, "alpha": 72.58, "beta": 79.51, "gamma": 65.31}, "sites": [["Na", "2i", 0.0473, 0.7589, 0.5096], ["Na", "2i", 0.2703, 0.0928, 0.1534], ["Na", "2i", 0.456, 0.3965, 0.8501], ["U", "2i", 0.2159, 0.9205, 0.8144], ["Mo", "2i", 0.0649, 0.5797, 0.1444], ["Mo", "2i", 0.44, 0.2522, 0.5169], ["O", "1a", 0, 0, 0], ["O", "2i", 0.0026, 0.2639, 0.7327], ["O", "2i", 0.0408, 0.9103, 0.7013], ["O", "2i", 0.1488, 0.3559, 0.2732], ["O", "2i", 0.1514, 0.3627, 0.9455], ["O", "2i", 0.2576, 0.6293, 0.0043], ["O", "2i", 0.2723, 0.4603, 0.5539], ["O", "2i", 0.3257, 0.0842, 0.572], ["O", "2i", 0.3855, 0.8169, 0.3461], ["O", "2i", 0.3989, 0.9256, 0.9231], ["O", "2i", 0.4518, 0.6978, 0.6871]], "relaxed_in": "r²SCAN", "starting_structure": "a measured one from the Crystallography Open Database"}, "ground_state": {"method": "r²SCAN", "program": "dft", "energy_above_hull_meV_per_atom": 0, "magnetic_order": "none"}, "notes_on_the_results": {"notes": ["Where the asymmetry is near 1, Vzz's sign and axis say little.", "The remaining notes are on the crystal's structure and ground state.", "The ground state's band edges weren't searched for again with spin–orbit coupling, so its gap with that may be too wide."]}, "run_times": {"this_property": ["r²SCAN single point with electric field gradients (33 atoms, 100 k-points, 800 eV cutoff): 1.8 min on 16 vCPUs (AMD EPYC)."]}}